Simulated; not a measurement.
{"formula": "Cd(VO)2(PO4)2", "space_group": "Fdd2", "property": "relaxed structure and formation energy", "method": {"name": "r²SCAN+U (U = 1 eV on V)", "program": "dft", "known_error": "On oxides and halides with a U in our tests, it missed measured formation enthalpies by 0.03 eV per atom and volumes by 1% on average. Its competing phases and elements may have used one too. Put on one zero, their energies agreed within 0.13 meV per atom in nine of ten, but about one magnetic run in fifty ended in another state."}, "notes": ["DFT took every step of the relaxation. No distortion of lower symmetry was looked for, except any that an order of spins or orbitals brings, so the crystal may be unstable against one.", "The hull is built from a list of measured and predicted phases of these elements, in the same method. Most of those were relaxed by a learned potential and then loosely by DFT, which in a few left the potential's cell as it was.", "The energies of the metals with a U, and of O₂, F₂ and Cl₂, each have a shift that is fitted to measured formation enthalpies.", "A label such as O1 counts that element's sites, in the structure's order.", "The formation energy is relative to hcp Cd, V's fitted energy, black P (measured enthalpies usually start from red P or else from white P, which lies higher) and O₂'s fitted energy.", "In our tests on six oxides and oxyhalides of Ti or V with one d electron, the gap in r²SCAN with a U was 0.1 to 0.7 eV too narrow in three, but about 0.8 too wide in the three whose measured gaps are only 0.1 to 0.2 eV.", "r²SCAN+U can choose the wrong magnetic order, or give one to a crystal that really has none.", "A U can give moments to a compound with one d electron that really has none, as it does the metal SrVO₃, and VO₂, whose ions really pair."], "caution": "Some of these results are doubtful; see the notes after them.", "structure": {"cell": {"a": 11.474, "b": 15.952, "c": 7.174}, "sites": [["Cd", "8a", 0, 0, 0], ["V", "16b", 0.1114, 0.1186, 0.6067], ["P", "16b", 0.0003, 0.2082, 0.9947], ["O", "16b", -0.0005, 0.0824, 0.492], ["O", "16b", 0.012, 0.1496, 0.8272], ["O", "16b", 0.0139, 0.3472, 0.6673], ["O", "16b", 0.1065, 0.2331, 0.4731], ["O", "16b", 0.1098, 0.2646, 0.015]], "relaxed_in": "r²SCAN+U (U = 1 eV on V)", "before_relaxation": {"source": "a measured one from the Crystallography Open Database", "space_group": "Fdd2", "cell": {"a": 11.571, "b": 15.88, "c": 7.138}, "sites": [["Cd", "8a", 0, 0, 0], ["V", "16b", 0.1099, 0.1181, 0.6034], ["P", "16b", 0.0008, 0.2081, 0.9944], ["O", "16b", 0.0013, 0.0799, 0.4925], ["O", "16b", 0.0133, 0.1493, 0.8271], ["O", "16b", 0.014, 0.3481, 0.6671], ["O", "16b", 0.1052, 0.2331, 0.472], ["O", "16b", 0.1094, 0.2644, 0.0176]]}}, "values": {"formation_energy_eV_per_atom": -2.396, "energy_above_hull_meV_per_atom": 0, "band_gap_eV": 1.65, "gap_is_direct": false, "least_direct_gap_eV": 1.68, "density_g_per_cm3": 4.41, "volume_Å3_per_atom": 10.94, "magnetic_order": "ferromagnetic", "kind_of_order_is_decided_in_this_method": false, "net_moment_μB_per_formula_unit": 2.0, "dimensions_of_bonding": 3, "is_polar": true, "nearest_neighbours_Å": {"P–O": 1.53, "V–O": 1.63, "Cd–O": 2.31}, "neighbours": {"Cd": "8 O (4 at 2.31 to 2.34 and 4 at 2.69 to 2.72 Å)", "V": "6 O (1 at 1.63 and 5 at 2.00 to 2.06 Å) [VO₆ octahedron, uneven bonds, angles 80 to 99°]", "P": "4 O (2 at 1.53 and 2 at 1.55 Å)", "O1": "2 V at 1.63 and 2.02 Å (136° apart)", "O2 and O3": "1 P at 1.53 Å, 1 V at 2.00 to 2.01 Å (P–O–V 136 to 145°) and 1 Cd at 2.69 to 2.72 Å", "O4 and O5": "1 P at 1.55 Å, 1 V at 2.04 to 2.06 Å (P–O–V 121 to 123°) and 1 Cd at 2.31 to 2.34 Å"}, "shortest_distances_of_other_pairs_Å": {"V–V": 3.39, "Cd–V": 3.63}, "lowest_mixture_of_other_formulas": [{"formula": "V4O5(PO4)2", "space_group": "P1", "share_of_atoms": 0.633, "formation_energy_eV_per_atom": -2.478, "structure_is_from": "the Materials Project"}, {"formula": "Cd2P2O7", "space_group": "P-1", "share_of_atoms": 0.367, "formation_energy_eV_per_atom": -2.222, "structure_is_from": "the Materials Project"}], "energy_above_that_mixture_meV_per_atom": -12}, "measured": ["Measured at an unlisted temperature: a = 11.571 Å, b = 15.880 Å and c = 7.138 Å (European Journal of Solid State Inorganic Chemistry 30, 461, 1993; COD 1001520). The relaxed volume is 0.1% larger. In the measured cell, the relaxed fractional coordinates put every atom within 0.05 Å of its measured place.", "Measured: volume 10.93 Å³/atom (diffraction)."], "notes_on_the_results": {"notes": ["Through its 8 O, Cd shares edges with 4 V and 2 P, and corners with 4 P. Through its 6 O, V shares edges with 2 Cd, and corners with 2 V (V–O–V 136°) and 4 P. Through its 4 O, P shares an edge with 1 Cd, and corners with 2 Cd and 4 V.", "Another structure of this formula, a measured one (COD 1001519) in space group P2_1/c, lies 4 meV per atom above the crystal, which counts as a tie, and its volume is about 8% larger.", "The relaxed crystal is itself among the listed phases, one from the Materials Project, and the Materials Project or the COD lists a sample in its space group.", "The magnetic order is undecided, since the lowest states are too close to rank with confidence.", "The gap depends on the order: in r²SCAN+U and on the same k-points, another state, with opposed spins and no net moment, has a gap that is 0.06 eV wider.", "Occupations of the d shells' natural orbitals, out of 1 for each spin, with U = 1 eV on V: V, majority 0.99, 0.37, 0.29, 0.27, 0.22 and minority 0.32, 0.22, 0.21, 0.20, 0.07.", "The electrons with a U may settle in several states, and this is the lowest that a search found in this cell.", "The band gap is indirect, from a point near k = (0, 0, 0.68) to a point near k = (0, 0.67, 0). Both edges of the gap belong to the majority spin. The least direct gap within one spin lies at a point near k = (0, 0.56, 0). Here k is in the reciprocal axes of the conventional cell."]}, "run_times": {"relaxation_and_ground_state": ["The learned potential PET-OMat, first guess at the structure, which DFT may not use (30 atoms): 10 s on 4 vCPUs (AMD EPYC).", "r²SCAN+U single point, 14 runs (30 atoms): from 17 s (3×3×3 k-mesh, light settings) to 56 s (32 k-points, spin-polarised) on 4 vCPUs (AMD EPYC), summing to 7.8 min.", "r²SCAN+U single point, 24 runs (spin-polarised): from 12 s (30 atoms, 3×3×3 k-mesh, light settings) to 2.0 min (30 atoms, 135 k-points) on 16 vCPUs (AMD EPYC), summing to 12 min.", "r²SCAN+U search for the lowest filling of the orbitals, 4 runs (30 atoms, 12 k-points, spin-polarised, light settings): 27 to 71 s each on 4 vCPUs (AMD EPYC), summing to 2.6 min.", "r²SCAN+U relaxation, 3 runs (30 atoms, spin-polarised): from 25 s (3×3×3 k-mesh, 6 steps) to 44 s (32 k-points, 7 steps) on 16 vCPUs (AMD EPYC), summing to 95 s.", "r²SCAN+U single point with band energies, 2 runs (30 atoms, 135 k-points, spin-polarised): 54 s (bands at 32 k-points) and 74 s (bands at 67 k-points) on 16 vCPUs (AMD EPYC).", "Together these used 4.9 vCPU-hours."]}}